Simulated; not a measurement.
{"formula": "LiAgHgBr4", "space_group": "Imma", "property": "effective masses", "method": {"name": "r²SCAN+rVV10 without spin–orbit coupling or phonons, as the bare bands' conductivity masses, averaged over each edge's carriers at 300 K", "program": "The DFT code and BoltzTraP2 26.3.1"}, "notes": ["A carrier's mass is the harmonic mean over directions.", "The distance to the next band is the least at one k-point, among the states within 0.1 eV of the edge.", "Spin–orbit coupling on its heavy atoms can change the masses markedly.", "Coordinates of k are in the reciprocal axes of the conventional cell.", "The remaining notes are on the crystal's structure and ground state.", "r²SCAN+rVV10 puts Cu's and Ag's filled d levels too high, so such a compound's gap is typically 1 to 2 eV too narrow, and can close."], "caution": "Some of these results are doubtful; see the notes after them.", "structure": {"cell": {"a": 8.048, "b": 8.205, "c": 11.514}, "sites": [["Li", "4a", 0, 0, 0], ["Ag", "4c", 0.25, 0.25, 0.25], ["Hg", "4e", 0, 0.25, 0.6276], ["Br", "8h", 0, 0.0106, 0.2364], ["Br", "8i", 0.23, 0.25, 0.0037]], "relaxed_in": "r²SCAN+rVV10", "starting_structure": "a calculated one from the Alexandria database"}, "values": {"electron_mass_mₑ": 0.27, "electron_masses_by_direction_mₑ": {"along a": 0.26, "along c": 0.27, "along b": 0.28}, "electron_density_of_states_mass_mₑ": 0.26, "effective_density_of_conduction_states_at_300_K_per_cm3": 3.4e+18, "conduction_bottom_at": "Γ", "distance_to_the_next_conduction_band_eV": 0.2, "hole_mass_mₑ": 2.6, "hole_masses_by_direction_mₑ": {"along a": 1.3, "along c": 3.5, "along b": 9.6}, "hole_density_of_states_mass_mₑ": 8.1, "effective_density_of_valence_states_at_300_K_per_cm3": 5.8e+20, "valence_top_at": "zone-boundary point k = (0, 0, 1)", "distance_to_the_next_valence_band_eV": 0.0}, "ground_state": {"method": "r²SCAN+rVV10", "program": "dft", "energy_above_hull_meV_per_atom": 29, "magnetic_order": "none"}, "notes_on_the_results": {"notes": ["With spin–orbit coupling the valence top is at Γ, so the holes' masses may differ from these.", "The gap of these bands, 1.11 eV, is well under HSE06's with spin–orbit coupling, 1.89, so a light band's mass is probably too light."], "on_the_method": {"known_error": "These bands' gap is far from HSE06's, which our tests don't cover, and a light band's mass can then be off by a factor of two or more."}}, "run_times": {"this_property": ["r²SCAN+rVV10 single point with band energies, 6 runs (14 atoms, 3×3×3 k-mesh): from 5 s (bands at 27 k-points) to 21 s (bands at 320 k-points) on 16 vCPUs, summing to 86 s.", "BoltzTraP2, band interpolation and Boltzmann transport (14 atoms, 6 bands, 689 irreducible k-points): 12 s on 4 vCPUs (AMD EPYC).", "Together these used 24 vCPU-minutes."]}}